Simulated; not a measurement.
{"formula": "AgZn4Ga", "space_group": "C2/c", "property": "orbital make-up of the electronic states", "method": {"name": "r²SCAN, with Löwdin's projections of the states", "program": "our DFT code", "known_error": "In our tests on 61 crystals, our DFT code and VASP agreed within 0.05 eV on a centre and 1 point on a share nine times in ten, but another choice of orbitals often changes a share by 10 to 60% of itself, and typically moves a centre by 0.1 eV, or by 0.3 for an early metal's d and 0.7 for a metal's p."}, "notes": ["Our DFT code projects the states on free atoms' orbitals, made orthogonal by Löwdin's method, and our own script averages over energy, so counts and shares are approximate.", "A shell's centre is the mean energy of the middle 80% of its filled states, over all its element's atoms, and its marks are the means around their 10% and 90% points. Its count includes its share of the bonds, so a formally empty shell has one too.", "In our tests against measurement (in arXiv:1505.05245 and arXiv:2007.11150), r²SCAN put the d states of Zn and Cd 1.6 to 3.2 eV too high.", "Energies are from the Fermi level, and states are counted down to −12 eV, or −17 for Zn 3d, Ga 4s and Ga 4p. A shell may have gaps between its marks, so its centre is a mean and needn't be a level. Weight in a distant band can pull a mark far out, and the centre too.", "Densities of states are of both spins, and are converged to about 5%, except beside narrow peaks and in dips. Those at the Fermi level are averaged over about 0.1 eV, so beside a steep edge they take in its tail."], "caution": "Some of these results are doubtful; see the notes after them.", "values": {"filled_shells": {"Ag 4d": {"electrons_per_atom": 9.8, "centre_eV": -5.58, "lower_mark_eV": -6.9, "upper_mark_eV": -4.4}, "Zn 3d": {"electrons_per_atom": 10.0, "centre_eV": -7.83, "lower_mark_eV": -8.3, "upper_mark_eV": -7.3}, "Ga 4s": {"electrons_per_atom": 1.6, "centre_eV": -6.65, "lower_mark_eV": -9.8, "upper_mark_eV": -1.9}, "Ga 4p": {"electrons_per_atom": 3.3, "centre_eV": -3.79, "lower_mark_eV": -7.9, "upper_mark_eV": -0.8}}, "states_at_the_fermi_level_per_eV_per_atom": 0.25, "mean_states_per_eV_per_atom_in_ranges_from_the_fermi_level": {"−1.5 to 0 eV": 0.28, "−0.3 to 0 eV": 0.25, "0 to 0.3 eV": 0.24, "0 to 1.5 eV": 0.27}, "shares_at_the_fermi_level_percent": {"Ga 4p": 23, "Ga 4s": 5, "Ag 4d": 3, "Zn 3d": 2, "the rest": 67}, "states_at_the_fermi_level_per_eV_per_atom_of_its_element": {"Ag 4d": 0.046, "Zn 3d": 0.006, "Ga 4s": 0.079, "Ga 4p": 0.34}}, "structure": {"cell": {"a": 5.529, "b": 13.133, "c": 5.358, "beta": 102.25}, "sites": [["Ag", "4e", 0, 0.1503, 0.25], ["Zn", "8f", 0.2466, 0.4964, 0.9857], ["Zn", "8f", 0.2454, 0.3286, 0.2541], ["Ga", "4e", 0, 0.6592, 0.25]], "relaxed_in": "r²SCAN", "starting_structure": "a calculated one from the Alexandria database"}, "ground_state": {"method": "r²SCAN", "program": "our DFT code", "energy_above_hull_meV_per_atom": 103, "magnetic_order": "none"}, "notes_on_the_results": {"notes": ["Within 1.5 eV of the Fermi level the density of states, per eV and atom and averaged over about 0.1 eV, is highest (0.32) at −1.10 eV. Within 1.5 eV of the Fermi level it is lowest (0.24) at +0.15 eV.", "The rest of the states lies in shells that aren't named, such as most elements' outer s, or in no orbital, as between the atoms. At the Fermi level it is so large that the named shells are a poor description. Most metals' empty p shells aren't projected on, so their neighbours' counts and shares take in part of that weight."]}, "run_times": {"this_property": ["Our DFT code, r²SCAN single point with density of states (12 atoms, 7×7×7 k-mesh, 13×13×13 k-mesh for the density of states): 65 s on 16 vCPUs (Intel Xeon)."]}}